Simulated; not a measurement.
{"formula": "Sr2PdSb3", "space_group": "Pmm2", "property": "relaxed structure and formation energy", "method": {"name": "r²SCAN+rVV10", "program": "dft"}, "notes": ["A learned potential took the relaxation's first steps, and DFT finished it. No distortion of lower symmetry was looked for, except any that an order of spins or orbitals brings, so the crystal may be unstable against one.", "The values with spin–orbit coupling rest on a further run, with no atom moved. All the others leave it out.", "The hull is built from a list of measured and predicted phases of these elements, in the same method. Most of those were relaxed by a learned potential and then loosely by DFT, which in a few left the potential's cell as it was.", "In our tests the cohesive energies of 22 transition metals missed by 0.4 eV per atom on average, and a compound carries its elements' errors in proportion.", "The states at the Fermi level are averaged over about 0.1 eV.", "A label such as Sr1 counts that element's sites, in the structure's order.", "The formation energy is relative to fcc Sr (ferromagnetic in r²SCAN+rVV10, unlike the real metal; the moments lower that metal by about 8 meV per Sr atom), fcc Pd (ferromagnetic in r²SCAN+rVV10, unlike the real metal; the moments lower that metal by about 10 meV per Pd atom) and rhombohedral Sb.", "Our list of phases has no other structure of this formula, so none was compared."], "structure": {"cell": {"a": 4.484, "b": 4.768, "c": 8.426}, "sites": [["Sr", "1a", 0, 0, 0], ["Sr", "1b", 0, 0.5, 0.4864], ["Pd", "1c", 0.5, 0, 0.308], ["Sb", "1c", 0.5, 0, 0.6152], ["Sb", "1d", 0.5, 0.5, 0.1859], ["Sb", "1d", 0.5, 0.5, 0.82]], "relaxed_in": "r²SCAN+rVV10", "before_relaxation": {"source": "a calculated one from the Alexandria database", "space_group": "Pmm2", "cell": {"a": 4.528, "b": 4.758, "c": 8.662}, "sites": [["Sr", "1a", 0, 0, 0], ["Sr", "1b", 0, 0.5, 0.4803], ["Pd", "1c", 0.5, 0, 0.3054], ["Sb", "1c", 0.5, 0, 0.6083], ["Sb", "1d", 0.5, 0.5, 0.1811], ["Sb", "1d", 0.5, 0.5, 0.8224]]}}, "values": {"formation_energy_eV_per_atom": -0.823, "energy_above_hull_meV_per_atom": 120, "cohesive_energy_eV_per_atom": 3.61, "band_gap_eV": 0.0, "states_at_fermi_level_per_eV_per_atom": 0.32, "unenhanced_sommerfeld_coefficient_mJ_per_K2_per_mol_of_atoms": 0.75, "density_g_per_cm3": 5.96, "volume_Å3_per_atom": 30.03, "magnetic_order": "none", "formation_energy_with_spin_orbit_eV_per_atom": -0.823, "band_gap_with_spin_orbit_eV": 0.0, "states_at_fermi_level_with_spin_orbit_per_eV_per_atom": 0.32, "dimensions_of_bonding": 3, "is_polar": true, "nearest_neighbours_Å": {"Pd–Sb": 2.59, "Sb–Sb": 2.94, "Sr–Sb": 3.38, "Sr–Pd": 3.43}, "neighbours": {"Sr1": "2 Pd at 3.43 Å and 10 Sb (4 at 3.61, 4 at 3.63 and 2 at 3.94 Å)", "Sr2": "8 Sb (2 at 3.38, 4 at 3.45 and 2 at 3.60 Å) and 4 Pd at 3.60 Å", "Pd": "3 Sb (1 at 2.59 and 2 at 2.60 Å) and 6 Sr (2 at 3.43 and 4 at 3.60 Å)", "Sb1": "1 Pd at 2.59 Å, 2 Sb at 2.94 Å and 6 Sr (4 at 3.45 and 2 at 3.94 Å)", "Sb2": "2 Pd at 2.60 Å (133° apart), 1 Sb at 3.08 Å and 6 Sr (2 at 3.38 and 4 at 3.63 Å)", "Sb3": "3 Sb (2 at 2.94 and 1 at 3.08 Å) and 6 Sr (2 at 3.60 and 4 at 3.61 Å)"}, "lowest_mixture_of_other_formulas": [{"formula": "Sr2Sb3", "space_group": "P2_1/c", "share_of_atoms": 0.417, "formation_energy_eV_per_atom": -0.97, "structure_is_from": "the Materials Project"}, {"formula": "SrPd2Sb2", "space_group": "P4/nmm", "share_of_atoms": 0.417, "formation_energy_eV_per_atom": -0.828, "structure_is_from": "the Materials Project"}, {"formula": "SrSb", "space_group": "P-62m", "share_of_atoms": 0.167, "formation_energy_eV_per_atom": -1.161, "structure_is_by_analogy": true}], "energy_above_that_mixture_meV_per_atom": 120}, "notes_on_the_results": {"notes": ["No moments survive from a start with parallel spins."], "on_the_method": {"known_error": "On compounds with a large volume per atom in our tests, it missed measured formation enthalpies by 0.06 eV per atom and volumes by 1.7% on average. Its competing phases and elements may have used any of our builds. Put on one zero, their energies agreed within 0.13 meV per atom in nine of ten, but about one magnetic run in fifty ended in another state."}}, "run_times": {"relaxation_and_ground_state": ["The learned potential PET-MAD, first guess at the structure, which DFT may not use (6 atoms): 14 s on 4 vCPUs (AMD EPYC).", "r²SCAN+rVV10 single point, 4 runs (6 atoms): from 10 s (75 k-points, spin-polarised) to 29 s (500 k-points) on 4 vCPUs, summing to 64 s.", "r²SCAN+rVV10 relaxation, 2 runs (6 atoms): 10 s (192 k-points, 8 steps) and 17 s (500 k-points, 6 steps) on 16 vCPUs (AMD EPYC).", "r²SCAN+rVV10 single point with band energies (6 atoms, 252 k-points, bands at 240 k-points): 33 s on 16 vCPUs (Intel Xeon).", "r²SCAN+rVV10 single point with density of states (6 atoms, 108 k-points, 864-point k-mesh for the density of states): 8 s on 16 vCPUs (AMD EPYC).", "r²SCAN+rVV10+SOC single point with density of states (6 atoms, 108 k-points, 864-point k-mesh for the density of states): 25 s on 16 vCPUs (AMD EPYC).", "Together these used 30 vCPU-minutes."]}}